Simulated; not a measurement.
{"formula": "MgAg4Zn4", "space_group": "I4/mmm", "property": "optical response and colour of a metal", "method": {"name": "r²SCAN", "program": "dft", "known_error": "In our tests on 21 metals, its reflectance near 633 nm missed the measured one by 4 percentage points in the median, but by 19 to 28 in copper, TiN and AuAl₂, and in an earlier test by 38 in VN."}, "notes": ["The spectrum is that of independent particles, without local fields or spin–orbit coupling. The free electrons' damping isn't calculated, but taken as 0.1 eV. The transitions between bands are smeared by 0.1 eV, and their lifetimes, which would smooth peaks and dips, are left out.", "A reflectance is a flat surface's at normal incidence, and the colour is that of its mirror reflection in daylight. They and ε are means over polarisations. The film is free-standing and has that mean ε, and the sunlight is AM1.5G. The sphere is far smaller than the wavelength, and a value for a range is a mean over photon energy. The dip is the lowest clear local minimum from 390 to 750 nm, and its place is only rough.", "r²SCAN puts the filled d bands of Ag too high, so any transitions from them begin too low, in a true metal by some tenths of an eV.", "The lowest plasmon is taken as the first energy at which ε₁ rises through zero with an ε₂ under 2, or under 5 if that zero is sharp. The strongest peak of energy loss can lie far higher. Over 8 eV ε₁ often grazes zero, so the plasmon can be many eV wide, and another zero could have counted. Its energy hasn't been tested against measurement."], "values": {"unscreened_plasma_energy_of_free_electrons_eV": 8.49, "least_unscreened_plasma_energy_over_polarisations_eV": 8.2, "polarisation_of_plasmon_and_onset": "none, as they are those of the mean ε", "lowest_plasmon_eV": 9.11, "interband_onset_eV": null, "reflectance_percent": {"450 nm": 71, "550 nm": 77, "633 nm": 82, "650 nm": 83}, "permittivity_at_633_nm": {"ε1": -21, "ε2": 12}, "dip_in_reflectance": {"wavelength_nm": 470, "reflectance_percent": 70}, "interband_ε2": {"0.5 eV": 61, "0.75 eV": 19, "1 eV": 18, "1.25 eV": 20, "1.5 eV": 20, "2 eV": 11, "3 eV": 8.3, "5 eV": 2.7}, "plasmonic_quality_−ε1/ε2_at_633_nm": 1.8, "colour_CIELAB": {"L*": 90, "a*": 2, "b*": 5, "C*": 5}, "sunlight_absorbed_by_an_opaque_piece_percent": 18, "daylight_through_a_10_nm_film_percent": 28, "width_of_hyperbolic_range_eV": 0.0, "absorption_of_a_small_sphere_in_water_um2_per_um3": {"400 to 700 nm": 13, "700 to 1350 nm": 2.0}, "mean_interband_ε2_from_800_to_2500_nm": 23}, "structure": {"cell": {"a": 8.567, "c": 3.91}, "sites": [["Mg", "2a", 0, 0, 0], ["Ag", "8h", 0.3321, 0.3321, 0], ["Zn", "8i", 0.3428, 0, 0]], "relaxed_in": "r²SCAN", "starting_structure": "a calculated one from the Alexandria database"}, "ground_state": {"method": "r²SCAN", "program": "dft", "energy_above_hull_meV_per_atom": 32, "magnetic_order": "none"}, "notes_on_the_results": {"notes": ["The free electrons' plasma energy is 8.49 eV (8.2 across c and 9.0 along c). With the transitions between bands, the lowest plasmon lies at 9.11 eV, where the mean ε₁ rises through zero and ε₂, with the free electrons' part, is 1.7.", "Up to 8 eV, the mean ε₂ of the transitions between bands has a local peak of 23 at 1.2 eV. It is already over 1 at 0.3 eV, the lowest energy that is looked at, so no onset is given. A clear window, in which it stays under 1 just above the plasmon, is looked for only where the plasmon lies under 5 eV.", "At 633 nm, depending on the polarisation, it reflects 81% across c and 84% along c, a contrast of 3 points.", "Between 0.5 and 5 eV, a small sphere of it in water absorbs with its most prominent peak at 4.88 eV, where its cross-section for each volume is 177 μm² per μm³ and ε is −2.5 + 2.3i for the polarisation that absorbs most. The sphere's plasmon needs ε₁ near −3.5 and a small ε₂."]}, "run_times": {"this_property": ["r²SCAN single point with independent-particle optics (9 atoms, 375 k-points, 113 bands, k·p interpolation between the k-points): 59 s on 4 vCPUs (AMD EPYC)."]}}